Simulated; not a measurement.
{"formula": "RbCuZrSe3", "space_group": "P2_1/m", "property": "refractive index and optical absorption", "method": {"name": "r²SCAN+rVV10 by independent particles, moved to HSE06's gap, without excitons, local fields, phonons or spin–orbit coupling", "program": "dft", "known_error": "In our tests on 54 crystals with direct gaps over 1.2 eV, it missed the refractive index measured below the gap by 3% on average, while Abbe numbers were about a quarter too high, and absorption near the edge was often only half the measured."}, "notes": ["The onsets share the error of HSE06's gap. In our tests on nine compounds of Cu with an early transition metal, HSE06 was usually too wide, by 0.3 eV on average, and in two such oxides of Ag it was within 0.25.", "The remaining notes are on the crystal's structure and ground state.", "r²SCAN+rVV10 puts Cu's and Ag's filled d levels too high, so such a compound's gap is typically 0.6 to 1.1 eV too narrow, and can close."], "caution": "Some of these results are doubtful; see the notes after them.", "values": {"refractive_index_at_long_wavelengths": 2.69, "electronic_permittivity": 7.21, "refractive_index_at_589_nm": 3.17, "refractive_index_at_589_nm_by_polarisation": {"at 28° from a": 2.69, "along b": 3.39, "at 51° from c": 3.41}, "birefringence_at_long_wavelengths": 0.409, "birefringence_at_589_nm": 0.717, "abbe_number": null, "onset_of_direct_absorption_at_1_per_μm_eV": 1.64, "onset_above_band_gap_eV": 0.66, "onset_of_direct_absorption_at_10_per_μm_eV": 2.45, "direct_absorption_at_589_nm_per_μm": 6.5, "efficiency_of_an_ideal_solar_cell_0.5_μm_thick_by_direct_absorption_percent": 19.8}, "structure": {"cell": {"a": 8.949, "b": 3.907, "c": 9.623, "beta": 112.61}, "sites": [["Rb", "2e", 0.2273, 0.25, 0.2574], ["Cu", "2e", 0.0832, 0.25, 0.6008], ["Zr", "2e", 0.6896, 0.25, 0.1636], ["Se", "2e", 0.1154, 0.25, 0.8625], ["Se", "2e", 0.5297, 0.25, 0.8519], ["Se", "2e", 0.783, 0.25, 0.4565]], "relaxed_in": "r²SCAN+rVV10", "starting_structure": "a calculated one from the Alexandria database"}, "ground_state": {"method": "r²SCAN+rVV10", "program": "dft", "energy_above_hull_meV_per_atom": 12, "magnetic_order": "none"}, "notes_on_the_results": {"notes": ["Every transition is moved up by 0.55 eV, which makes the least direct gap 1.06 eV, as in HSE06. The band gap in HSE06 is 0.98 eV, and without phonons nothing is absorbed between the two.", "The transition across r²SCAN+rVV10's least direct gap, at Γ, is forbidden or nearly so: its Kane energy 2|p|²/m is under 0.01 eV. The first transition at that point whose mean Kane energy is 1 eV or more lies 1.22 eV higher.", "Direct absorption that is under 1 per μm, but can still matter in a thick piece, begins at the least direct gap of 1.06 eV.", "Some polarisation reaches 1 per μm at 1.17 eV, and at 2.02 eV all of them do, a spread of 0.85 eV. The first polarisation lies along b and the last at 26° from a, 90° apart. In between, the strongest absorption falls back to 1.1 per μm, at 1.54 eV.", "Up to 8 eV, the mean ε₂, smoothed by 0.1 eV, has peaks of 8.3 at 2.9 eV and 7.6 at 5.9 eV.", "Light of 589 nm lies above the direct gap, so the index there is the real part of a complex one, which we haven't tested and which can change fast with the wavelength. The mean index rises by 0.3782 from 656 to 486 nm, for an Abbe number of 5.7, which doesn't count, since the crystal absorbs at or near those wavelengths.", "Sunlight (AM1.5G) offers 49.1 mA/cm² above the band gap of 0.98 eV, of which a film 500 nm thick on a mirror, with no reflection at its front, absorbs 31.4 by direct transitions. With only the radiative loss of a perfect absorber with that gap, a film's efficiency would be 19.8%. That is as uncertain as the absorption near the edge.", "The shift exceeds the gap that it corrects, so the strength of the absorption near the edge is uncertain.", "The remaining notes are on the crystal's structure and ground state.", "The crystal lies 12 meV per atom above another structure of this formula, one from Alexandria in space group Cmcm."]}, "run_times": {"this_property": ["HSE06 single point with band energies (12 atoms, 63 k-points, bands at 4 k-points): 43 s on 16 vCPUs (Intel Xeon).", "HSE06 single point (12 atoms, 63 k-points): 20 s on 16 vCPUs (AMD EPYC).", "r²SCAN+rVV10 single point with independent-particle optics (12 atoms, 120 k-points, 60-point k-mesh for the optics, 155 bands, k·p interpolation between the k-points): 40 s on 16 vCPUs (Intel Xeon).", "r²SCAN+rVV10 single point with independent-particle optics (12 atoms, 120 k-points, 1 k-point for the optics, 29 empty bands): 28 s on 16 vCPUs (Intel Xeon).", "Together these used 35 vCPU-minutes."]}}